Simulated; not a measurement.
{"material": "amorphous Zr₀.₆Al₀.₄O₁.₈ on InSb", "family": "amorphous insulators on silicon, germanium and other cubic channels", "design": {"channel": "InSb", "host": "Zr", "guest": "Al", "share": 0.4, "nitrogen": 0}, "what": "one cell of amorphous Zr₀.₆Al₀.₄O₁.₈", "formula": "Al16Zr24O72", "method": "Quenched from the melt with the learned potential PET-MAD, which also gave the vibrations, and relaxed with its cell in r²SCAN (our DFT code). The gap with vibrations is from one snapshot, so its difference from the gap at rest is noisy. A gap is at Γ. It passes over one filled level for every 20 anions, and up to as many empty ones that are spread over fewer than ten atoms. The optical permittivity is from r²SCAN in VASP.", "check_against_measurements": {"summary": "This method failed its check, against internal photoemission from one group on 12 channels and photoemission from seven groups on silicon. Between channels, a change in the insulator's conduction edge over the channel's valence edge was 0.68 eV off (root mean square), where 0.5 was allowed and predicting no change gives 0.70. A change of insulator was 0.69 eV off for electrons, against 0.64, and 0.87 for holes, against 0.92. Without silica, both were about twice as far off as predicting no change. Against internal photoemission, the conduction edges of insulators other than silica lay 0.5 eV too low on silicon, on average, and 0.5 eV too high on germanium. Barriers for holes were 0.7 eV too high on average, and Al₂O₃'s and HfO₂'s on silicon 0.9 to 2.3 eV too high. Nine of the alloy channels weren't compared, SiGe among them. The channel's gap, which the barrier for electrons subtracts, is unchecked, as are the density, the permittivity and the bonds.", "properties": {}}, "caveats": ["By our own rule, a cell is partly crystallised if its cations' strongest Bragg peak is over half a perfect crystal's. Glassy ones have 0.15 to 0.4 of it, and some lie between.", "The hybrid's gaps of these glasses can miss those of real films by about 2 eV either way. Silica's is 9.9 eV against a measured 8.9 (Afanas'ev and Stesmans, 2000)."], "quench_ps": 14.1, "partly_crystallised": false, "density_g_cm3": 4.586, "optical_permittivity_zz": 3.944, "gap_ev": {"r2scan": 4.356, "hse06": 5.462, "dielectric_dependent_pbe0": 6.267, "dielectric_dependent_pbe0_with_vibrations": 6.061}, "cations": {"Al": {"anions_around": 4.75, "median_bond_angstrom": 1.816}, "Zr": {"anions_around": 6.5, "median_bond_angstrom": 2.132}}, "largest_force_left_ev_angstrom": 0.024, "structure_from_learned_potential": {"lattice_angstrom": [[11.12, 0.0, 0.0], [0.0, 11.12, 0.0], [0.0, 0.0, 11.12]], "sites_fractional": [["O", 0.5736, 0.0662, 0.0808], ["O", 0.9048, 0.7723, 0.8419], ["O", 0.8041, 0.0668, 0.163], ["O", 0.3797, 0.2178, 0.1666], ["Zr", 0.9104, 0.9587, 0.8651], ["Zr", 0.0317, 0.0111, 0.1329], ["Al", 0.6354, 0.9112, 0.8042], ["Zr", 0.8412, 0.4285, 0.0589], ["O", 0.5649, 0.5677, 0.561], ["O", 0.2706, 0.8928, 0.5176], ["O", 0.1342, 0.4874, 0.7768], ["Zr", 0.648, 0.7294, 0.4894], ["O", 0.7561, 0.9485, 0.701], ["O", 0.8108, 0.6171, 0.0164], ["O", 0.9633, 0.946, 0.2975], ["Zr", 0.7879, 0.0043, 0.329], ["Al", 0.4415, 0.1472, 0.0429], ["O", 0.8222, 0.4762, 0.2314], ["O", 0.9837, 0.8387, 0.5242], ["Al", 0.8963, 0.5899, 0.5235], ["O", 0.3561, 0.7187, 0.6589], ["Al", 0.8721, 0.9363, 0.5874], ["O", 0.1726, 0.3844, 0.297], ["Zr", 0.4603, 0.6895, 0.8109], ["O", 0.0496, 0.6376, 0.9418], ["O", 0.6337, 0.2718, 0.1925], ["Zr", 0.9815, 0.3246, 0.27], ["O", 0.7125, 0.8536, 0.2338], ["O", 0.5063, 0.2797, 0.9795], ["O", 0.662, 0.4547, 0.041], ["O", 0.325, 0.7273, 0.9427], ["O", 0.4796, 0.5618, 0.9584], ["O", 0.6142, 0.6281, 0.3404], ["Al", 0.7022, 0.1645, 0.0991], ["O", 0.4419, 0.0407, 0.5819], ["O", 0.2961, 0.5201, 0.4786], ["O", 0.8172, 0.3589, 0.731], ["O", 0.7515, 0.2518, 0.9737], ["O", 0.0053, 0.0943, 0.9731], ["Zr", 0.2711, 0.9018, 0.9465], ["Zr", 0.1405, 0.9047, 0.6666], ["Zr", 0.7051, 0.5079, 0.6767], ["O", 0.0246, 0.4557, 0.1325], ["Zr", 0.3424, 0.8465, 0.3285], ["O", 0.0919, 0.1721, 0.2193], ["O", 0.8112, 0.2621, 0.3633], ["O", 0.4788, 0.8242, 0.4523], ["O", 0.2725, 0.225, 0.4698], ["Zr", 0.763, 0.6506, 0.2228], ["O", 0.3696, 0.2281, 0.7506], ["Zr", 0.1386, 0.4855, 0.9965], ["Al", 0.6516, 0.2556, 0.3492], ["Zr", 0.9976, 0.774, 0.3542], ["O", 0.8499, 0.1414, 0.8156], ["O", 0.5722, 0.0679, 0.7765], ["O", 0.5283, 0.8385, 0.9081], ["O", 0.9335, 0.5542, 0.6953], ["Zr", 0.2537, 0.2142, 0.285], ["Al", 0.6459, 0.595, 0.9719], ["O", 0.8309, 0.6852, 0.3955], ["Zr", 0.1975, 0.5647, 0.322], ["Zr", 0.6139, 0.8832, 0.0795], ["O", 0.3689, 0.0622, 0.9333], ["Al", 0.3014, 0.0615, 0.5001], ["O", 0.4662, 0.4789, 0.198], ["O", 0.9485, 0.8818, 0.0368], ["O", 0.6445, 0.6247, 0.8146], ["Zr", 0.4068, 0.3705, 0.8444], ["O", 0.8511, 0.0739, 0.5051], ["O", 0.9727, 0.3687, 0.9128], ["O", 0.9048, 0.2651, 0.1177], ["Zr", 0.6316, 0.0393, 0.5689], ["Al", 0.4062, 0.0763, 0.7678], ["O", 0.3686, 0.6506, 0.3054], ["O", 0.0233, 0.2544, 0.4391], ["Al", 0.0075, 0.6655, 0.7868], ["O", 0.6886, 0.2061, 0.6074], ["O", 0.5899, 0.3843, 0.7693], ["O", 0.5463, 0.3527, 0.4091], ["Zr", 0.482, 0.5128, 0.3984], ["Al", 0.542, 0.3737, 0.1092], ["Zr", 0.8647, 0.2656, 0.5466], ["Al", 0.9338, 0.7261, 0.0124], ["Al", 0.4088, 0.8632, 0.6034], ["Al", 0.9144, 0.2176, 0.945], ["O", 0.6116, 0.6928, 0.0961], ["O", 0.1725, 0.0795, 0.5988], ["O", 0.9812, 0.9791, 0.6967], ["O", 0.7718, 0.6688, 0.6057], ["Al", 0.9872, 0.41, 0.7537], ["O", 0.7301, 0.9277, 0.9385], ["O", 0.1928, 0.9444, 0.1035], ["Zr", 0.685, 0.23, 0.7944], ["O", 0.3283, 0.934, 0.7471], ["O", 0.1217, 0.906, 0.8538], ["O", 0.5562, 0.8354, 0.6747], ["O", 0.032, 0.2963, 0.6529], ["Al", 0.1319, 0.2248, 0.552], ["O", 0.1218, 0.716, 0.688], ["O", 0.7295, 0.8963, 0.4815], ["O", 0.0426, 0.5909, 0.4369], ["O", 0.233, 0.5806, 0.1306], ["Zr", 0.4053, 0.6443, 0.1123], ["O", 0.3088, 0.0334, 0.3399], ["O", 0.6315, 0.0989, 0.3882], ["Zr", 0.2395, 0.5779, 0.648], ["O", 0.4283, 0.8355, 0.1602], ["O", 0.1745, 0.7617, 0.3187], ["O", 0.3751, 0.5223, 0.7502], ["O", 0.9365, 0.7094, 0.1855], ["O", 0.8194, 0.4484, 0.5201], ["O", 0.2753, 0.3805, 0.9658]]}, "structure_after_r2scan": {"lattice_angstrom": [[11.09, -0.095, 0.205], [-0.095, 11.226, -0.051], [0.205, -0.051, 10.979]], "sites_fractional": [["O", 0.5684, 0.0641, 0.0826], ["O", 0.9017, 0.7722, 0.8431], ["O", 0.8017, 0.0669, 0.1599], ["O", 0.3951, 0.2348, 0.1617], ["Zr", 0.9021, 0.9603, 0.8652], ["Zr", 0.0347, 0.0126, 0.1243], ["Al", 0.6305, 0.9124, 0.8046], ["Zr", 0.8309, 0.423, 0.0701], ["O", 0.5644, 0.5717, 0.5682], ["O", 0.2748, 0.8943, 0.5167], ["O", 0.1328, 0.4872, 0.7767], ["Zr", 0.6491, 0.731, 0.4969], ["O", 0.7575, 0.9479, 0.7025], ["O", 0.8091, 0.6104, 0.019], ["O", 0.9635, 0.9469, 0.292], ["Zr", 0.7873, 0.0005, 0.3251], ["Al", 0.4428, 0.145, 0.0374], ["O", 0.8037, 0.4819, 0.2362], ["O", 0.9858, 0.8432, 0.5204], ["Al", 0.8961, 0.5908, 0.5195], ["O", 0.3573, 0.7194, 0.6624], ["Al", 0.8754, 0.9405, 0.5857], ["O", 0.1789, 0.3814, 0.2957], ["Zr", 0.4639, 0.6827, 0.8079], ["O", 0.048, 0.6396, 0.9393], ["O", 0.6361, 0.2715, 0.1957], ["Zr", 0.9923, 0.3163, 0.2673], ["O", 0.707, 0.8548, 0.2323], ["O", 0.5129, 0.2729, 0.9679], ["O", 0.6525, 0.4482, 0.0424], ["O", 0.3231, 0.7182, 0.9408], ["O", 0.4775, 0.5561, 0.9577], ["O", 0.6113, 0.6335, 0.3443], ["Al", 0.6977, 0.1598, 0.1021], ["O", 0.4469, 0.0427, 0.5804], ["O", 0.2946, 0.5196, 0.4795], ["O", 0.8168, 0.3602, 0.7371], ["O", 0.7524, 0.2527, 0.9814], ["O", 0.0051, 0.0952, 0.9652], ["Zr", 0.2768, 0.8938, 0.9401], ["Zr", 0.1401, 0.9038, 0.6661], ["Zr", 0.7073, 0.5077, 0.677], ["O", 0.0205, 0.4572, 0.1407], ["Zr", 0.3436, 0.8443, 0.3323], ["O", 0.1028, 0.1701, 0.2142], ["O", 0.8193, 0.2679, 0.3649], ["O", 0.4806, 0.8227, 0.4518], ["O", 0.2779, 0.2267, 0.4694], ["Zr", 0.7591, 0.6538, 0.2214], ["O", 0.3704, 0.2277, 0.7488], ["Zr", 0.1325, 0.4877, 0.9949], ["Al", 0.659, 0.2608, 0.3533], ["Zr", 0.9981, 0.7764, 0.3483], ["O", 0.8434, 0.1418, 0.8188], ["O", 0.5722, 0.0677, 0.7769], ["O", 0.5173, 0.8408, 0.9071], ["O", 0.9325, 0.5532, 0.6966], ["Zr", 0.2616, 0.2151, 0.2847], ["Al", 0.6443, 0.5871, 0.9738], ["O", 0.8312, 0.6872, 0.3944], ["Zr", 0.1976, 0.5626, 0.3221], ["Zr", 0.6046, 0.8797, 0.0817], ["O", 0.3655, 0.0619, 0.9323], ["Al", 0.3087, 0.0644, 0.4991], ["O", 0.4606, 0.4759, 0.2036], ["O", 0.9429, 0.8847, 0.0348], ["O", 0.6474, 0.625, 0.8174], ["Zr", 0.4057, 0.3708, 0.8422], ["O", 0.8503, 0.0762, 0.5065], ["O", 0.9713, 0.3711, 0.9155], ["O", 0.9113, 0.2628, 0.1172], ["Zr", 0.6389, 0.0438, 0.5723], ["Al", 0.4066, 0.0782, 0.7646], ["O", 0.3685, 0.6527, 0.3058], ["O", 0.0301, 0.2475, 0.4399], ["Al", 0.0039, 0.6676, 0.7846], ["O", 0.6911, 0.2096, 0.613], ["O", 0.5885, 0.3869, 0.7668], ["O", 0.5539, 0.3588, 0.4143], ["Zr", 0.4825, 0.5135, 0.4006], ["Al", 0.5301, 0.3612, 0.1167], ["Zr", 0.8681, 0.2665, 0.5493], ["Al", 0.9307, 0.7281, 0.0097], ["Al", 0.4108, 0.8632, 0.6039], ["Al", 0.9152, 0.2185, 0.9455], ["O", 0.6078, 0.6912, 0.0943], ["O", 0.1767, 0.0797, 0.5999], ["O", 0.9823, 0.9811, 0.6974], ["O", 0.775, 0.6692, 0.6071], ["Al", 0.9842, 0.4119, 0.7556], ["O", 0.7225, 0.9251, 0.9382], ["O", 0.193, 0.9418, 0.0978], ["Zr", 0.6809, 0.236, 0.8046], ["O", 0.3306, 0.9355, 0.7441], ["O", 0.1255, 0.8985, 0.8525], ["O", 0.5584, 0.8344, 0.6724], ["O", 0.0315, 0.2964, 0.6551], ["Al", 0.1345, 0.2224, 0.5547], ["O", 0.1196, 0.7156, 0.6808], ["O", 0.7313, 0.898, 0.4813], ["O", 0.0401, 0.5921, 0.4311], ["O", 0.23, 0.579, 0.1315], ["Zr", 0.4028, 0.6413, 0.1109], ["O", 0.317, 0.0366, 0.3361], ["O", 0.6391, 0.1042, 0.3899], ["Zr", 0.24, 0.5786, 0.6503], ["O", 0.4254, 0.8338, 0.1558], ["O", 0.1759, 0.7614, 0.3186], ["O", 0.3744, 0.5205, 0.749], ["O", 0.935, 0.713, 0.1805], ["O", 0.8211, 0.4484, 0.522], ["O", 0.2697, 0.3817, 0.9661]]}, "run_times": ["r²SCAN and HSE06 on the channel's crystal in our DFT code (8 atoms): 59 s on 16 vCPUs (AMD EPYC).", "melt, quench and vibrations of the glass with PET-MAD, 6 runs (112 atoms): 2,454 to 3,212 s each on 4 vCPUs (AMD EPYC).", "r²SCAN relaxation of the glass in our DFT code, 6 runs (112 atoms): 98 to 473 s each on 16 vCPUs (AMD EPYC, Intel Xeon).", "levels of the glass in our DFT code, once with HSE06 and twice with dielectric-dependent PBE0, 6 runs (112 atoms): 279 to 484 s each on 16 vCPUs (AMD EPYC, Intel Xeon).", "melt and quench of the insulator on the channel with PET-MAD, 10 runs (282 atoms): 693 to 4,387 s each on 16 vCPUs (AMD EPYC, Intel Xeon).", "r²SCAN relaxation of the stack in our DFT code, 10 runs (282 atoms): 493 to 1,653 s each on 16 vCPUs (AMD EPYC, Intel Xeon)."]}